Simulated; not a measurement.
{"formula": "Sc3HfAg2", "space_group": "P4/mmm", "property": "orbital make-up of the electronic states", "method": {"name": "r²SCAN, with Löwdin's projections of the states", "program": "our DFT code", "known_error": "In our tests on 61 crystals, our DFT code and VASP agreed within 0.05 eV on a centre and 1 point on a share nine times in ten, but another choice of orbitals often changes a share by 10 to 60% of itself, and typically moves a centre by 0.1 eV, or by 0.3 for an early metal's d and 0.7 for a metal's p."}, "notes": ["Our DFT code projects the states on free atoms' orbitals, made orthogonal by Löwdin's method, and our own script averages over energy, so counts and shares are approximate.", "The values leave out spin–orbit coupling."], "caution": "The crystal's structure or ground state is in some doubt; see the notes after the results.", "structure": {"cell": {"a": 3.308, "c": 11.51}, "sites": [["Sc", "1a", 0, 0, 0], ["Sc", "2g", 0, 0, 0.3132], ["Hf", "1d", 0.5, 0.5, 0.5], ["Ag", "2h", 0.5, 0.5, 0.1554]], "relaxed_in": "r²SCAN", "starting_structure": "a calculated one from the Alexandria database"}, "values": {"filled_shells": null, "shares_at_the_fermi_level_percent": null}, "ground_state": {"method": "r²SCAN", "program": "our DFT code", "energy_above_hull_meV_per_atom": 38, "magnetic_order": "antiferromagnetic", "kind_of_order_is_decided_in_this_method": false}, "notes_on_the_results": {"notes": ["A run for this analysis departs from the ground state's: a moment differs by 0.22 μB. So one of the two isn't converged, or they are in different states. For that reason its figures, which follow, don't count as the crystal's values. Filled states per atom, of the shells that this analysis covers, with their centre, and in brackets their mean energies around the 10% and the 90% mark: Sc 3d, 1.8 electrons at −1.42 eV (−4.71 to −0.22); Hf 5d, 3.2 electrons at −1.04 eV (−2.49 to −0.26); Ag 4d, 9.7 electrons at −5.40 eV (−5.87 to −4.77). Energies are from the Fermi level, and states are counted down to −12 eV, or −17 for Sc 3d and Hf 5d. A shell may have gaps between its marks, and a little weight in a distant band can pull either one far out. The d shell of Sc is wide enough to take in part of its neighbours' states, so its count can be too high.", "A run for this analysis departs from the ground state's: a moment differs by 0.22 μB. So one of the two isn't converged, or they are in different states. For that reason its figures, which follow, don't count as the crystal's values. States at the Fermi level, per eV and per atom of each element: Sc 3d 0.914, Hf 5d 1.114 and Ag 4d 0.052. So the states there are 53% Sc 3d, 22% Hf 5d, 2% Ag 4d and 23% in other orbitals. The d shell of Sc is wide enough to take in part of its neighbours' states, so its share can be too high. All the states, of both spins, per eV and atom: 0.858 at the Fermi level. Below it they average 0.878 over 0.3 eV and 0.839 over 1.5 eV, and above it 1.161 and 1.000. Within 1.5 eV of the Fermi level, and averaged over about 0.1 eV, that density is highest (1.49) at +0.50 eV, and stays above half of that from −1.08 to +1.13 eV. It is lowest (0.45) at −1.20 eV.", "The remaining notes are on the crystal's structure and ground state.", "The magnetic order is undecided, since the lowest states are too close to rank with confidence. DFT often gives a metal weak moments that the real one lacks, so this one's may not be real.", "Spin–orbit coupling takes the ground state's largest spin moment from 0.22 to 0.15 μB."]}, "run_times": {"this_property": ["Our DFT code, r²SCAN single point with density of states, 4 runs (12 atoms, 1,176-point k-mesh for the density of states, spin-polarised): from 45 s (192 k-points) to 1.8 min (720 k-points) on 16 vCPUs (AMD EPYC), summing to 4.8 min."]}}